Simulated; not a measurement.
{"property": "binding energies and charge levels of a defect pair", "host": "3C-SiC", "formula": "SiC", "space_group": "F-43m", "defect": "O on a site of C next to a vacancy of C", "symbol": "O_C–v_C", "method": "The defects' values and the gaps are calculated by DFT, and not measured. The main ones are the hybrid HSE06's, with r²SCAN's beside them where those were obtained. The program is the DFT code, a plane-wave PAW code, at 420 eV, with one mean-value k-point in each supercell. In every functional the cell is held at r²SCAN's lattice, and the host's sites and the distances between them are r²SCAN's. At each charge r²SCAN relaxed many starts in the small cell (sites, bonds made or broken, spins and random moves), and the best of those in the main cell. HSE06 then relaxed the best few at the charges that might be stable, with further starts where a carrier might settle on one atom. In the main cell the lowest states' energies add r²SCAN's change from that k-point to a 2×2×2 mesh. Charged cells have Kumagai and Oba's correction (Phys. Rev. B 89, 195205), by our own code, with the static permittivity. Band edges are the perfect crystal's in the same functional, a hybrid's from a coarse mesh plus r²SCAN's change to a fine one, and they aren't shifted to the measured gap. As a check of the size, r²SCAN's lowest structures were relaxed again in the large cell. There is no spin–orbit coupling, dispersion term or vibrational energy. Each run's spin is collinear and fixed. Open shells with no net spin were tried only on dangling bonds in a covalent crystal, or where some moments had turned over by themselves. Holes on separate anions were mostly tried only with parallel spins, so their net spin is undecided.", "known_error": "Against 60 measured levels of pairs, most of them in Si and none a deep one in an oxide, this method's HSE06 missed by 0.09 eV on average and by at most 0.42, so close levels or spins may be in the wrong order, and 14 of the 60 came out metastable or at or beyond a band's edge. Against 18 measured binding energies HSE06 missed by 0.21 eV on average and by at most 0.74, nearly always binding too strongly. Other functionals' values weren't checked against measurements. Levels in wide-gap oxides and nitrides are probably less sure, since they move with the share of exact exchange. The large cell moved about 95% of r²SCAN's levels and bindings by 0.09 eV or less, though it tends to move a layered host's further. Searching 61 defects again, with three times the random moves, found a lower state in HSE06 for 5 of them, by 0.2 to 0.5 eV, and at 7 of 183 stable charges.", "definitions": "The two parts are nearest neighbours of their kinds of site, and an interstitial lies beside its partner or on an atom beside it. A binding energy is the separate parts' energy less the pair's, so it's positive where they attract. At a fixed charge the parts share it in the cheapest way that their counted states allow, which may leave a hole (h⁺) or an electron (e⁻) to the crystal. At a given Fermi level each has its own stable charge, and electrons come and go at that level. A neutral defect is the lowest of its neutral state and its charged ones with their carriers given to the crystal, at the band's edge or self-trapped. Each charge has the lowest sites, shape and spin that were found for it, so a level may join states on unlike sites. Levels are thermodynamic. Stable charges, structures and unlabelled values are HSE06's. A level at or just beyond an edge is of a localised state, and may lie inside the real gap, above all where HSE06's is too narrow. Another functional's values are for the same charges, from its own valence band, and may lie outside its own gap. They're left out where no such state was obtained in it, or its lowest isn't counted. A state isn't counted if a carrier has over 30% of its weight spread on the far half of the atoms, so shallow, hydrogen-like levels are missing, and such a donor or acceptor shows as charged across the gap. Nor is one in which the host breaks down at an extreme charge, by joining its anions with more holes than the parts bring or by further atoms leaving their sites, though most that have a milder charge's shape do count, as do most pairs with v_O at +2. Such states weren't searched in full. A state's energy is its cell's less the perfect cell's, with its electrons exchanged at the valence band's top and no reservoir for its atoms. Its nearest atoms are in Å from its middle. An atom's moment is the spin in its share of the cell, which can be a neighbour's dangling bond's. A small v is a vacancy.", "notes_with_values_in_HSE06_unless_they_name_another_method": [], "band_gap_eV": {"HSE06": 2.23, "r2SCAN": 1.71}, "binding_energies": {"at_fixed_charge": [{"reaction": "O_C(+2) + v_C(+2) → O_C–v_C(+4)", "binding_eV": {"HSE06": -1.61, "r2SCAN": -1.6, "r2SCAN_in_the_large_cell": -1.61}}, {"reaction": "O_C(+2) + v_C(+1) → O_C–v_C(+3)", "binding_eV": {"HSE06": -0.17, "r2SCAN": -0.18, "r2SCAN_in_the_large_cell": -0.18}}, {"reaction": "O_C(+2) + v_C(0) → O_C–v_C(+2)", "binding_eV": {"HSE06": 1.25, "r2SCAN": 1.28, "r2SCAN_in_the_large_cell": 1.28}}, {"reaction": "O_C(+1) + v_C(0) → O_C–v_C(+1)", "binding_eV": {"HSE06": 1.76, "r2SCAN": 1.76, "r2SCAN_in_the_large_cell": 1.73}}, {"reaction": "O_C(0) + v_C(0) → O_C–v_C(0)", "binding_eV": {"HSE06": 2.16, "r2SCAN": 2.09, "r2SCAN_in_the_large_cell": 1.97}}], "by_fermi_level_in_HSE06": [{"fermi_level": "the valence band's top", "reaction": "O_C(+2) + v_C(+2) → O_C–v_C(+4)", "binding_eV": {"HSE06": -1.61}}, {"fermi_level": "mid-gap", "reaction": "O_C(+2) + v_C(+2) + 2 e⁻ → O_C–v_C(+2)", "binding_eV": {"HSE06": -0.09}}, {"fermi_level": "the conduction band's bottom", "reaction": "O_C(0) + v_C(0) → O_C–v_C(0)", "binding_eV": {"HSE06": 2.16}}], "between_neutral_defects_in_HSE06": {"binding_eV": {"HSE06": 2.16}, "with_their_carriers_in_the_crystal": []}, "further_apart_in_r2SCAN": {"charge": 2, "about": "Some pairings beyond nearest neighbours, on the nearest pair's kinds of site, each relaxed once at its spin, with no search. A negative energy means that it's bound more strongly.", "pairings": [{"sites_apart_Å": 4.36, "energy_above_the_nearest_pair_eV": {"r2SCAN": 1.23}}]}}, "stable_charges_in_HSE06": [4, 3, 2, 1, 0], "charge_transition_levels": [{"transition": "(+4/+3)", "above_valence_band_eV": {"HSE06": 0.31, "r2SCAN": -0.12, "r2SCAN_in_the_large_cell": -0.14}, "below_conduction_band_in_HSE06_eV": 1.91}, {"transition": "(+3/+2)", "above_valence_band_eV": {"HSE06": 0.4, "r2SCAN": 0.06, "r2SCAN_in_the_large_cell": 0.04}, "below_conduction_band_in_HSE06_eV": 1.83}, {"transition": "(+2/+1)", "above_valence_band_eV": {"HSE06": 1.39, "r2SCAN": 0.95, "r2SCAN_in_the_large_cell": 0.95}, "below_conduction_band_in_HSE06_eV": 0.84}, {"transition": "(+1/0)", "above_valence_band_eV": {"HSE06": 1.8, "r2SCAN": 1.42, "r2SCAN_in_the_large_cell": 1.41}, "below_conduction_band_in_HSE06_eV": 0.43}], "parts_alone": {"O_C": {"stable_charges_in_HSE06": [2, 1, 0], "charge_transition_levels": [{"transition": "(+2/+1)", "above_valence_band_eV": {"HSE06": 1.89, "r2SCAN": 1.44, "r2SCAN_in_the_large_cell": 1.39}, "below_conduction_band_in_HSE06_eV": 0.34}, {"transition": "(+1/0)", "above_valence_band_eV": {"HSE06": 2.2, "r2SCAN": 1.74, "r2SCAN_in_the_large_cell": 1.66}, "below_conduction_band_in_HSE06_eV": 0.02}]}, "v_C": {"stable_charges_in_HSE06": [2, 1, 0], "charge_transition_levels": [{"transition": "(+2/+1)", "above_valence_band_eV": {"HSE06": 1.75, "r2SCAN": 1.3, "r2SCAN_in_the_large_cell": 1.29}, "below_conduction_band_in_HSE06_eV": 0.47}, {"transition": "(+1/0)", "above_valence_band_eV": {"HSE06": 1.82, "r2SCAN": 1.52, "r2SCAN_in_the_large_cell": 1.5}, "below_conduction_band_in_HSE06_eV": 0.41}]}}, "states": [{"method": "HSE06, with r²SCAN's change to the finer mesh in its energy", "charge": 4, "stable_for_fermi_levels_eV": [0.0, 0.31], "net_spin_μB": 0, "structure": "One O lies on a 4-fold site of C, with 4 Si at 1.89 to 2.23 Å. A 4-fold site of C is empty, 2.97 Å from the O.", "energy_eV": {"HSE06": -64.164}, "of_which_Kumagai_Oba_correction_eV": 2.09, "nearest_atoms": ["O -1.05 -1.05 0.03", "Si 0.02 0.02 -1.11", "Si -2.28 0.02 1.12", "Si 0.02 -2.28 1.12", "Si 2.24 -0.14 1.15", "Si -0.14 2.24 1.15", "Si 2.28 2.28 -1.26", "Si -2.35 -2.35 -1.25"]}, {"method": "HSE06, with r²SCAN's change to the finer mesh in its energy", "charge": 3, "stable_for_fermi_levels_eV": [0.31, 0.4], "net_spin_μB": 1, "structure": "One O lies on a 4-fold site of C, with 3 Si at 1.85 to 1.88 Å. A 4-fold site of C is empty, 3.31 Å from the O. Of the host's other atoms, these have drawn together: Si–Si from 3.08 to 2.57 Å. Its largest moments, in μB, are 0.35 on Si and 0.16 on Si.", "energy_eV": {"HSE06": -63.85}, "of_which_Kumagai_Oba_correction_eV": 1.157, "nearest_atoms": ["O -1.17 -1.17 0.09", "Si 0.49 0.49 -1.26", "Si -2.16 0.06 1.04", "Si 0.06 -2.16 1.04", "Si -2.15 -2.15 -1.17", "Si 2.31 2.31 -1.35", "Si 2.34 -0.05 1.10", "Si -0.05 2.34 1.10"]}, {"method": "HSE06, with r²SCAN's change to the finer mesh in its energy", "charge": 2, "stable_for_fermi_levels_eV": [0.4, 1.39], "net_spin_μB": 0, "structure": "One O lies 0.32 Å from a 4-fold site of C, with 3 Si at 1.84 to 1.85 Å. A 4-fold site of C is empty, 3.34 Å from the O. Of the host's other atoms, these have drawn together: Si–Si from 3.08 to 2.37 Å.", "energy_eV": {"HSE06": -63.455}, "of_which_Kumagai_Oba_correction_eV": 0.492, "nearest_atoms": ["O -1.18 -1.18 0.10", "Si 0.61 0.61 -1.21", "Si 0.07 -2.15 1.04", "Si -2.15 0.07 1.04", "Si -2.14 -2.14 -1.17", "Si -0.01 2.26 1.06", "Si 2.26 -0.01 1.06", "Si 2.28 2.28 -1.41"]}, {"method": "HSE06, with r²SCAN's change to the finer mesh in its energy", "charge": 1, "stable_for_fermi_levels_eV": [1.39, 1.8], "net_spin_μB": 1, "structure": "One O lies 0.33 Å from a 4-fold site of C, with 3 Si at 1.84 to 1.85 Å. A 4-fold site of C is empty, 3.35 Å from the O. Of the host's other atoms, these have drawn together: Si–Si from 3.08 to 2.35 Å. Its largest moments, in μB, are 0.22 on Si, 0.22 on Si and 0.10 on Si.", "energy_eV": {"HSE06": -62.07}, "of_which_Kumagai_Oba_correction_eV": 0.102, "nearest_atoms": ["O -1.18 -1.18 0.10", "Si 0.64 0.64 -1.03", "Si -2.13 -2.13 -1.16", "Si 0.08 -2.14 1.04", "Si -2.14 0.08 1.04", "Si 2.24 -0.01 0.95", "Si -0.01 2.24 0.95", "Si 2.28 2.28 -1.37"], "next_state_found": {"method": "HSE06, with r²SCAN's change to the finer mesh in its energy", "higher_by_eV": {"HSE06": 0.26}, "net_spin_μB": 1, "structure": "One O lies 0.35 Å from a 4-fold site of C, with 3 Si at 1.83 to 1.85 Å. A 4-fold site of C is empty, 3.38 Å from the O. Of the host's other atoms, these have drawn together: Si–Si from 3.08 to 2.42 Å. Its largest moments, in μB, are 0.31 on Si, 0.11 on Si and 0.10 on Si."}}, {"method": "HSE06, with r²SCAN's change to the finer mesh in its energy", "charge": 0, "stable_for_fermi_levels_eV": [1.8, 2.23], "net_spin_μB": 0, "structure": "One O lies 0.34 Å from a 4-fold site of C, with 3 Si at 1.84 to 1.85 Å. A 4-fold site of C is empty, 3.35 Å from the O. Of the host's other atoms, these have drawn together: Si–Si from 3.08 to 2.31 Å, Si–Si from 3.08 to 2.43 Å and Si–Si from 3.08 to 2.44 Å.", "energy_eV": {"HSE06": -60.273}, "of_which_Kumagai_Oba_correction_eV": 0, "nearest_atoms": ["O 0.10 -1.18 -1.18", "Si -0.87 0.68 0.69", "Si -1.16 -2.12 -2.12", "Si 1.04 -2.14 0.09", "Si 1.04 0.09 -2.14", "Si 0.88 -0.02 2.23", "Si 0.88 2.23 -0.01", "Si -1.33 2.28 2.28"], "next_state_found": {"method": "HSE06", "higher_by_eV": {"HSE06": 0.41}, "net_spin_μB": 0, "structure": "One O lies 0.39 Å from a 4-fold site of C, with 3 Si at 1.80 to 1.85 Å. A 4-fold site of C is empty, 3.43 Å from the O. Of the host's other atoms, these have drawn together: Si–Si from 3.08 to 2.47 Å."}}], "search": {"charges_tried": [-2, -1, 0, 1, 2, 3, 4, 5, 6], "r2SCAN_relaxations_in_the_small_cell": 385, "r2SCAN_relaxations_in_the_main_cell": 55, "HSE06_relaxations": 15}, "host_crystal": {"lattice": "relaxed in r²SCAN", "primitive_cell_Å": ["2.1781 -2.1781 0.0000", "-2.1781 0.0000 -2.1781", "2.1781 2.1781 0.0000"], "atoms_Å": ["Si 0.0000 0.0000 0.0000", "C 1.0891 -1.0891 -1.0891"], "static_permittivity_in_r2SCAN_xx_yy_zz": [9.8, 9.8, 9.8], "supercells": {"small": {"atoms": 90, "nearest_image_Å": 10.2}, "main": {"atoms": 216, "nearest_image_Å": 13.1, "matrix": [[-3, 0, 3], [-3, 0, -3], [-3, -6, -3]], "k_point": [0.23, -0.23, -0.25]}, "large": {"atoms": 512, "nearest_image_Å": 17.4}}}, "run_times": ["search of many r²SCAN relaxations, four at a time, in the small cell, 14 runs (89 to 90 atoms): 496 to 868 s each on 16 vCPUs (AMD EPYC, Intel Xeon).", "r²SCAN relaxation, in the main cell, 57 runs: 47 to 462 s each on 8 vCPUs (AMD EPYC, Intel Xeon).", "HSE06 band edges, in the primitive cell (2 atoms): 6 s on 32 vCPUs (AMD EPYC).", "r²SCAN band edges, in the primitive cell, 2 runs (2 atoms): 4 to 17 s each on 32 vCPUs (AMD EPYC).", "HSE06 relaxation, in the main cell, 16 runs: 5 to 19 s each on one H100.", "r²SCAN single point, in the main cell on 2×2×2 k-points, 16 runs: 38 to 181 s each on 16 vCPUs (AMD EPYC, Intel Xeon).", "r²SCAN single point, in the main cell, 6 runs: 31 to 94 s each on 8 vCPUs (AMD EPYC).", "r²SCAN relaxation, in the large cell, 6 runs: 6 to 11 s each on one H100."]}